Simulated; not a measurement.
{"formula": "IrBiSb", "space_group": "P2_1/c", "property": "Bader charges", "method": {"name": "r²SCAN, with Bader's analysis of the density", "program": "our DFT code", "known_error": "In our tests on over 100 crystals, our DFT code's and VASP's mean charges of an element differed by 0.01 e in the median, and by about 0.3 e at most, in perchlorates, where our DFT code's match a calculation with all the electrons."}, "notes": ["A Bader charge is not an oxidation state: in a salt it's usually smaller, and in an alloy it also counts how the atoms share the space.", "Our own script averages the atoms' charges, and gives any maximum of the density on a bond between two like atoms of a non-metal or metalloid to those atoms.", "Electrons between the atoms, as in an electride, count as an atom's unless the density has a maximum there.", "The values leave out spin–orbit coupling.", "The remaining notes are on the crystal's structure and ground state.", "The crystal lies 73 meV per atom above another structure of this formula, one from Alexandria in space group P2_1/c too but with its atoms arranged differently."], "structure": {"cell": {"a": 6.6, "b": 5.805, "c": 7.591, "beta": 96.49}, "sites": [["Ir", "4e", 0.214, 0.0007, 0.116], ["Bi", "4e", 0.4345, 0.731, 0.8992], ["Sb", "4e", 0.0628, 0.1861, 0.3891]], "relaxed_in": "r²SCAN", "starting_structure": "a calculated one from the Alexandria database"}, "values": {"mean_charges_e": {"Ir": -0.82, "Bi": 0.38, "Sb": 0.45}, "mean_basin_volumes_Å3": {"Ir": 22.6, "Bi": 26.5, "Sb": 23.2}}, "ground_state": {"method": "r²SCAN", "program": "our DFT code", "energy_above_hull_meV_per_atom": 73, "magnetic_order": "none"}, "run_times": {"this_property": ["Our DFT code, r²SCAN single point with Bader charges (12 atoms, 336 k-points): 31 s on 16 vCPUs (Intel Xeon)."]}}